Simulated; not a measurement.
{"material": "amorphous SiO₂/largely crystalline HfO₂ with an oxide layer of U", "family": "dipole layers between amorphous silica and largely crystalline hafnia", "design": {"dopant": "U", "codopant": null, "share": 50}, "added_cations_1e14_per_cm2": {"U": 7.26}, "method": "Learned potentials made this structure. NEP89 quenched the two films, and PET-MAD relaxed them, and then, with every mass set to 25 u, melted the middle of the stack at 5000 K, held it at 3200 K for 4.5 ps, cooled it to 1400 K in 9 ps and then to 100 K, and relaxed it. r²SCAN at 500 eV (PAW, Γ point, dipole correction) then relaxed it for up to 12 steps, towards 0.12 eV/Å. Atoms tagged 0 stayed where the potentials put them, and those tagged 2 moved as one body. The undoped stacks' and crystalline oxides' values were calculated beforehand in the DFT code, with the same PAW files. A threshold shift is the vacuum step of a blank, which is the same stack with a layer of HfO₂, less this stack's.", "check_against_measurements": "This method missed its check: for six elements, differences between mean shifts were 0.32 V off, where 0.25 was allowed and predicting no change gives 0.44. That supports a large change's direction, and not its size. The other quantities are unchecked. No measured shift was compared for U.", "limits": "There is no silicon channel, gate metal or fixed charge, and the layer was put at the interface by hand. The potentials have no explicit long-range electrostatics. PET-MAD's energies favour large dipoles more than r²SCAN's do, so it probably exaggerates differences between layers. The slab's free faces can set its gap. The melt's height is fixed by an assumed volume for each oxide, which the added thickness mostly repeats.", "note": "This is one small glass. Its step scatters from glass to glass by 0.6 to 1.2 V, depending on the layer, so only the mean of many is a prediction. A state's shares are as the DFT code divides it among the atoms, and another division would give other shares.", "zero_of_the_shifts": "The blank only adds HfO₂ to HfO₂, which should shift nothing, yet its vacuum step lies 0.26 ± 0.05 V from that of the stack with no layer, for an unknown cause. So the zero of these shifts is unsure by about that much, and those from the blank were mostly more negative than the measured ones.", "threshold_shift_of_all_cells_V": {"mean": -0.264, "standard_error": 0.067, "cells": 119, "mean_from_the_stack_with_no_layer": -0.005}, "r2SCAN": {"vacuum_step_hafnia_less_silica_eV": -0.418, "slab_gap_eV": 0.819, "highest_filled_state_shares": {"O": 0.95, "Si": 0.0, "Hf": 0.05, "U": 0.0}, "lowest_empty_state_shares": {"O": 0.12, "Si": 0.0, "Hf": 0.0, "U": 0.88}, "threshold_shift_V": -1.167, "largest_force_left_eV_per_angstrom": 0.113, "dopants": {"U": {"effective_coordination_number": 4.68, "oxygen_bond_angstrom": 2.015, "share_of_its_oxygens_on_Si": 0.3, "share_of_its_oxygens_on_Hf": 0.33}}, "Si_O_Si_bridges": 43, "oxygens_on_one_Si": 10, "O_O_bonds": 0}, "structure_from_the_learned_potentials": {"cell_angstrom": [10.5, 10.5, 31.0], "elements": "O O Si O O O O Si O O O Si O O O Si O Si Si O O O O O O O Si O Si Si O O O Si O O Si O Si O Si O O O O Si O O Si O Si O O O O Si O O Si O O Si Si O O Si Si O Si Si O O O Hf O Hf O Hf Hf Hf Hf Hf O O O O O Hf O O O O O O O Hf O Hf O Hf O Hf O O Hf O Hf O Hf O O O Hf O O O O Hf O O O O O Hf O Hf Hf O O O Hf O Hf O O O O Hf O Hf O O O O O O U O O O O U U O O O U U O O O O O O O O U U O O O O O O U O", "tags": "01110110011110011111010011011001010100000110011000001100011110110000110111122212122222121112121122212221112212111122212212121121121111112222212111111111111111111111111111111111", "positions_angstrom": [[8.967, 6.445, 8.453], [9.73, 1.047, 13.497], [2.418, 2.863, 11.738], [4.658, 6.986, 9.903], [9.405, 0.626, 8.339], [5.756, 7.417, 19.852], [9.248, 5.028, 10.583], [9.169, 3.607, 6.584], [5.308, 5.463, 5.625], [2.332, 7.361, 11.391], [0.871, 9.742, 12.732], [8.667, 6.223, 11.544], [7.679, 3.251, 18.055], [7.286, 8.563, 8.217], [1.901, 3.538, 7.866], [0.354, 0.716, 12.386], [8.279, 2.749, 11.877], [2.045, 4.368, 9.242], [9.389, 0.017, 9.814], [3.15, 9.345, 10.014], [4.008, 9.13, 7.706], [3.658, 4.668, 9.396], [6.119, 5.39, 8.058], [0.86, 5.498, 9.126], [3.706, 2.269, 11.043], [3.892, 4.837, 15.198], [3.455, 10.267, 8.701], [3.308, 3.732, 17.989], [4.399, 8.634, 13.661], [6.698, 5.622, 6.506], [3.082, 10.198, 5.544], [8.004, 0.485, 10.471], [2.336, 0.606, 7.877], [8.499, 1.418, 14.465], [7.866, 4.524, 6.159], [10.496, 0.646, 10.8], [9.377, 0.523, 6.712], [7.292, 7.122, 6.15], [1.704, 3.716, 6.263], [3.676, 7.601, 5.41], [1.979, 0.696, 6.283], [4.644, 8.38, 12.075], [8.009, 5.287, 12.726], [3.804, 6.419, 7.59], [4.608, 0.813, 9.224], [5.816, 0.565, 14.693], [6.348, 2.624, 9.979], [8.884, 2.026, 6.26], [8.414, 7.812, 9.127], [9.402, 3.874, 8.169], [4.685, 5.792, 8.781], [0.396, 0.261, 6.135], [1.572, 3.519, 10.53], [5.917, 1.111, 11.728], [2.661, 4.949, 5.701], [9.754, 5.168, 9.074], [0.123, 4.007, 5.902], [2.472, 2.777, 15.617], [7.282, 1.788, 11.084], [8.15, 3.067, 14.373], [7.795, 7.206, 10.558], [7.172, 8.71, 6.583], [8.755, 3.842, 13.02], [6.131, 10.324, 16.164], [8.358, 9.813, 6.214], [4.127, 9.036, 6.089], [3.829, 6.07, 6.007], [2.122, 2.226, 5.707], [3.705, 7.996, 10.797], [5.05, 1.71, 10.464], [5.762, 9.239, 5.917], [9.52, 8.909, 9.588], [9.058, 5.394, 16.577], [8.982, 5.746, 21.535], [5.3, 7.73, 14.673], [3.841, 9.465, 24.055], [0.339, 5.584, 25.535], [2.088, 1.629, 25.158], [7.3, 3.198, 20.283], [7.336, 4.221, 24.065], [5.507, 5.928, 21.455], [2.089, 6.881, 25.163], [9.079, 5.632, 23.583], [7.341, 8.029, 25.59], [9.076, 0.381, 23.572], [0.338, 8.027, 25.586], [6.303, 10.07, 19.553], [0.338, 4.218, 24.06], [7.793, 7.643, 18.054], [10.33, 3.98, 13.244], [5.496, 2.371, 17.479], [5.591, 8.351, 23.774], [0.154, 7.785, 14.898], [2.088, 5.63, 23.58], [0.477, 3.246, 18.285], [3.894, 3.592, 20.108], [7.336, 2.776, 25.587], [7.338, 9.467, 24.055], [9.085, 3.105, 23.771], [0.149, 8.657, 19.51], [9.088, 8.351, 23.771], [0.337, 9.466, 24.056], [7.333, 0.334, 25.529], [0.832, 0.83, 16.683], [0.232, 3.315, 20.426], [5.358, 2.11, 14.855], [9.084, 1.631, 25.157], [5.587, 3.105, 23.774], [1.951, 0.102, 21.251], [5.59, 5.633, 23.581], [3.63, 10.193, 19.236], [2.859, 8.324, 14.029], [1.808, 5.275, 18.203], [4.843, 8.501, 17.648], [3.84, 0.331, 25.528], [2.09, 3.102, 23.768], [0.339, 2.774, 25.58], [9.159, 0.593, 21.398], [5.586, 0.382, 23.57], [3.839, 8.026, 25.585], [7.342, 1.691, 21.691], [2.089, 8.352, 23.771], [0.24, 9.673, 21.883], [5.59, 6.88, 25.168], [3.886, 10.082, 21.855], [5.737, 0.446, 21.448], [5.586, 1.627, 25.158], [0.425, 6.756, 18.503], [7.34, 4.395, 21.922], [0.33, 0.334, 25.528], [7.526, 8.312, 20.197], [1.565, 5.879, 13.586], [3.788, 7.946, 19.68], [3.606, 0.72, 16.861], [5.672, 4.586, 19.847], [2.528, 1.931, 19.909], [7.335, 5.584, 25.545], [9.087, 6.882, 25.167], [3.835, 2.774, 25.587], [3.839, 4.218, 24.062], [2.086, 0.379, 23.575], [5.287, 2.016, 20.208], [3.838, 5.584, 25.537], [1.952, 8.624, 20.344], [3.854, 6.954, 21.37], [9.842, 7.145, 12.164], [4.675, 3.55, 16.268], [1.948, 4.477, 20.067], [8.996, 4.533, 19.952], [8.631, 1.272, 16.072], [10.435, 3.133, 15.673], [1.107, 7.777, 13.092], [1.696, 4.202, 14.547], [0.496, 1.672, 21.587], [7.308, 9.63, 21.878], [1.55, 1.766, 12.537], [1.837, 1.448, 18.017], [5.102, 0.111, 17.958], [0.89, 0.161, 19.343], [7.295, 6.928, 21.719], [5.984, 5.48, 16.69], [1.262, 5.367, 16.243], [3.233, 6.54, 18.457], [7.263, 0.526, 13.955], [8.962, 9.798, 19.847], [2.911, 3.847, 12.889], [6.264, 7.419, 16.514], [9.105, 3.176, 16.897], [9.066, 2.073, 19.98], [0.084, 4.514, 21.985], [10.224, 8.902, 17.424], [4.112, 4.261, 21.921], [9.423, 7.405, 20.517], [4.701, 10.198, 13.947], [9.71, 7.209, 16.719], [7.934, 7.599, 15.492]]}, "structure_after_r2SCAN": {"cell_angstrom": [10.5, 10.5, 31.0], "elements": "O O Si O O O O Si O O O Si O O O Si O Si Si O O O O O O O Si O Si Si O O O Si O O Si O Si O Si O O O O Si O O Si O Si O O O O Si O O Si O O Si Si O O Si Si O Si Si O O O Hf O Hf O Hf Hf Hf Hf Hf O O O O O Hf O O O O O O O Hf O Hf O Hf O Hf O O Hf O Hf O Hf O O O Hf O O O O Hf O O O O O Hf O Hf Hf O O O Hf O Hf O O O O Hf O Hf O O O O O O U O O O O U U O O O U U O O O O O O O O U U O O O O O O U O", "tags": "01110110011110011111010011011001010100000110011000001100011110110000110111122212122222121112121122212221112212111122212212121121121111112222212111111111111111111111111111111111", "positions_angstrom": [[8.967, 6.445, 8.453], [9.712, 0.981, 13.466], [2.405, 2.855, 11.737], [4.654, 6.986, 9.908], [9.405, 0.626, 8.339], [5.666, 7.168, 19.841], [9.258, 5.022, 10.588], [9.169, 3.607, 6.584], [5.308, 5.463, 5.625], [2.338, 7.343, 11.423], [0.909, 9.712, 12.708], [8.652, 6.2, 11.547], [7.656, 3.071, 18.07], [7.286, 8.563, 8.217], [1.901, 3.538, 7.866], [0.356, 0.676, 12.367], [8.281, 2.723, 11.85], [2.042, 4.367, 9.24], [9.379, 0.006, 9.803], [3.152, 9.338, 10.018], [4.008, 9.13, 7.706], [3.652, 4.674, 9.401], [6.119, 5.39, 8.058], [0.86, 5.498, 9.126], [3.711, 2.29, 11.055], [3.77, 4.816, 15.297], [3.455, 10.267, 8.701], [3.22, 3.591, 18.02], [4.393, 8.594, 13.678], [6.698, 5.622, 6.506], [3.082, 10.198, 5.544], [7.991, 0.458, 10.464], [2.336, 0.606, 7.877], [8.475, 1.345, 14.43], [7.866, 4.524, 6.159], [10.494, 0.62, 10.789], [9.377, 0.523, 6.712], [7.292, 7.122, 6.15], [1.704, 3.716, 6.263], [3.676, 7.601, 5.41], [1.979, 0.696, 6.283], [4.638, 8.367, 12.092], [7.991, 5.247, 12.717], [3.804, 6.419, 7.59], [4.608, 0.813, 9.224], [5.806, 0.508, 14.736], [6.345, 2.619, 9.964], [8.884, 2.026, 6.26], [8.414, 7.812, 9.127], [9.402, 3.874, 8.169], [4.685, 5.792, 8.781], [0.396, 0.261, 6.135], [1.568, 3.512, 10.527], [5.912, 1.111, 11.722], [2.661, 4.949, 5.701], [9.754, 5.168, 9.074], [0.123, 4.007, 5.902], [2.492, 2.7, 15.551], [7.272, 1.771, 11.057], [8.135, 2.988, 14.348], [7.801, 7.202, 10.565], [7.172, 8.71, 6.583], [8.722, 3.799, 13.012], [6.12, 10.237, 16.198], [8.358, 9.813, 6.214], [4.127, 9.036, 6.089], [3.829, 6.07, 6.007], [2.122, 2.226, 5.707], [3.708, 7.994, 10.802], [5.044, 1.716, 10.461], [5.762, 9.239, 5.917], [9.525, 8.899, 9.588], [8.95, 5.209, 16.567], [8.846, 5.537, 21.593], [5.302, 7.682, 14.685], [3.691, 9.257, 24.096], [0.19, 5.376, 25.576], [1.938, 1.421, 25.2], [7.223, 3.036, 20.284], [7.187, 4.013, 24.106], [5.39, 5.723, 21.502], [1.94, 6.673, 25.204], [8.929, 5.423, 23.625], [7.191, 7.821, 25.631], [8.927, 0.173, 23.613], [0.189, 7.819, 25.627], [6.094, 9.847, 19.62], [0.189, 4.01, 24.102], [7.687, 7.517, 18.002], [10.299, 3.951, 13.27], [5.471, 2.354, 17.523], [5.442, 8.143, 23.816], [0.103, 7.772, 14.909], [1.938, 5.422, 23.621], [0.42, 2.994, 18.32], [3.796, 3.383, 20.144], [7.186, 2.568, 25.629], [7.188, 9.259, 24.096], [8.936, 2.897, 23.813], [0.008, 8.452, 19.591], [8.938, 8.143, 23.812], [0.188, 9.258, 24.098], [7.183, 0.126, 25.571], [0.868, 0.572, 16.728], [0.138, 3.107, 20.492], [5.348, 2.05, 14.918], [8.935, 1.422, 25.199], [5.437, 2.896, 23.815], [1.783, -0.076, 21.357], [5.44, 5.425, 23.623], [3.408, 10.074, 19.067], [2.846, 8.276, 14.046], [1.754, 5.149, 18.279], [4.848, 8.428, 17.642], [3.69, 0.123, 25.569], [1.94, 2.894, 23.81], [0.189, 2.566, 25.622], [9.008, 0.402, 21.447], [5.436, 0.174, 23.611], [3.689, 7.818, 25.627], [7.198, 1.529, 21.686], [1.939, 8.143, 23.812], [0.076, 9.453, 21.887], [5.44, 6.672, 25.209], [3.75, 9.893, 21.8], [5.605, 0.282, 21.519], [5.437, 1.419, 25.199], [0.25, 6.53, 18.543], [7.211, 4.209, 21.936], [0.181, 0.126, 25.569], [7.381, 8.114, 20.288], [1.541, 5.868, 13.68], [3.711, 7.834, 19.776], [3.636, 0.73, 16.864], [5.557, 4.372, 19.875], [2.364, 1.753, 20.018], [7.186, 5.376, 25.587], [8.938, 6.674, 25.208], [3.686, 2.566, 25.629], [3.689, 4.01, 24.103], [1.936, 0.171, 23.616], [5.112, 1.754, 20.158], [3.689, 5.376, 25.578], [1.842, 8.48, 20.358], [3.771, 6.82, 21.431], [9.826, 7.109, 12.2], [4.623, 3.499, 16.315], [1.838, 4.305, 20.091], [8.898, 4.334, 19.982], [8.608, 1.179, 16.035], [10.431, 2.979, 15.722], [1.097, 7.741, 13.101], [1.631, 4.127, 14.577], [0.344, 1.468, 21.663], [7.157, 9.452, 21.91], [1.538, 1.744, 12.525], [1.784, 1.195, 18.116], [5.044, 0.047, 17.994], [0.732, -0.023, 19.372], [7.158, 6.748, 21.795], [5.914, 5.345, 16.658], [1.13, 5.292, 16.305], [3.111, 6.476, 18.518], [7.228, 0.453, 13.95], [8.812, 9.598, 19.878], [2.854, 3.84, 12.913], [6.245, 7.34, 16.525], [9.105, 3.029, 16.952], [8.97, 1.874, 20.022], [-0.045, 4.318, 22.018], [10.15, 8.682, 17.476], [3.988, 4.047, 21.942], [9.263, 7.192, 20.547], [4.678, 10.15, 13.999], [9.717, 7.007, 16.684], [7.907, 7.411, 15.482]]}, "run_times": ["melt and quench of 2 cells with the learned potential PET-MAD, 64 runs (176 atoms): 2,322 to 5,152 s each on 4 vCPUs (AMD EPYC, Intel Xeon).", "r²SCAN relaxation, 127 runs (176 atoms): 468 to 9,899 s each on 16 vCPUs (AMD EPYC, Intel Xeon).", "HSE06 single point, 4 runs (176 atoms): 691 to 1,403 s each on 16 vCPUs (AMD EPYC, Intel Xeon)."]}